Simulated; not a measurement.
{"formula": "Ba2Co(BO3)2", "space_group": "C2/m", "property": "lattice thermal conductivity", "of": {"temperature_K": 300}, "method": {"name": "the phonons' Boltzmann equation with three-phonon, four-phonon and isotope scattering but none by spins, and wave-like tunnelling between branches, on forces from r²SCAN+U", "program": "The DFT code, phono3py 4.13 and FourPhonon 1.3, with our own scripts for the force constants", "known_error": "In our test of r²SCAN near 300 K on 44 crystals that are bonded in three dimensions, it lay typically 13% above single crystals' measured values and 50% above polycrystals', and one in ten was off by a factor of 2. None of those was a metal or a magnet, or held hydrogen."}, "notes": ["The crystal is taken as perfectly ordered, and any mixing of its elements on one kind of site, as in a solid solution, would usually lower the conductivity, and greatly if their masses differ widely.", "The conductivity is a mean over directions, for the perfect lattice as it is at 0 K, whether or not that survives to this temperature.", "The force constants were fitted to the forces in 64 randomly displaced supercells, with Born charges found by perturbation theory with PBEsol+U, on the crystal as relaxed in that, with a U of 3.32 eV on Co.", "The strongest bonds set the cubic forces' share, which says little of a loosely held atom.", "The carriers' medians are weighted by the heat that each mode carries, and that of the free path needn't be the product of the other two. These medians follow whichever modes still carry the heat, so more scattering can raise them.", "Branches are counted from the lowest at each wavevector.", "The phonons' mesh has 810 wavevectors, and a listed mode's share of the heat is that of all its equivalent wavevectors together. The modes nearest Γ also stand for the longer waves that the mesh misses, so their shares, and those of the lowest frequencies, depend on the mesh. The four-phonon rates are sampled at random, so the lifetime and share of a mode that is scattered mostly that way can be far off.", "Tunnelling between branches is in the conductivity, and is left out of the shares of the heat and of the medians.", "An element's sites are numbered in the order in which the structure lists them.", "The heat capacity and the diffusivity too are the vibrations' alone.", "Wavevectors q are in the reciprocal axes of the conventional cell.", "The remaining notes are on the crystal's structure and ground state.", "In our tests on oxides, the gap in r²SCAN with a U missed measured ones by 0.5 eV on average, and was about as often too wide as too narrow.", "r²SCAN+U can choose the wrong magnetic order, or give one to a crystal that really has none."], "caution": "Some of these results are doubtful; see the notes after them.", "values": {"conductivity_W_per_m_K": 2.5, "conductivity_by_axis_W_per_m_K": {"a": 2.7, "b": 2.9, "c": 2.0}, "principal_conductivities_W_per_m_K": [1.8, 2.7, 2.9], "isotopically_pure_conductivity_W_per_m_K": 2.5, "conductivity_in_100_nm_grains_W_per_m_K": 2.1, "conductivity_by_axis_within_one_100_nm_grain_W_per_m_K": {"a": 2.4, "b": 2.5, "c": 1.6}, "frequency_below_which_heat_is_carried_in_100_nm_grains_cm-1": {"50%": 67, "90%": 242}, "percent_of_heat_by_the_lowest_three_branches_in_100_nm_grains": 58, "lattice_thermal_diffusivity_mm2_per_s": 1.1, "isochoric_heat_capacity_MJ_per_m3_K": 2.31, "heat_carriers": {"median_free_path_nm": 9.2, "median_speed_km_per_s": 2.4, "median_lifetime_ps": 3.6, "percent_of_heat_capacity_that_carries_half_the_heat": 1.7}, "frequency_below_which_heat_is_carried_cm-1": {"50%": 60, "90%": 221}, "percent_of_heat_by_frequency_cm-1": {"0 to 50": 43, "50 to 100": 28, "100 to 150": 11, "150 to 200": 7, "200 to 250": 4, "250 to 300": 4, "over 300": 3}, "percent_of_heat_by_branch": {"1": 25, "2": 22, "3": 18, "4": 5, "5": 6, "6": 6, "7 to 33": 19}, "modes_that_carry_the_most_heat": [{"branch": 3, "at": "q = (0, 1/9, 1/9)", "equivalent_wavevectors": 4, "frequency_cm-1": 49, "speed_km_per_s": 5.3, "lifetime_ps": 8.7, "percent_of_heat": 2.6}, {"branch": 1, "at": "q = (1/5, 0, 0)", "equivalent_wavevectors": 2, "frequency_cm-1": 21, "speed_km_per_s": 2.9, "lifetime_ps": 43, "percent_of_heat": 2.4}, {"branch": 3, "at": "q = (0, 1/9, 0)", "equivalent_wavevectors": 2, "frequency_cm-1": 45, "speed_km_per_s": 5.6, "lifetime_ps": 11, "percent_of_heat": 2.2}, {"branch": 3, "at": "q = (0, 0, 1/9)", "equivalent_wavevectors": 2, "frequency_cm-1": 29, "speed_km_per_s": 4.1, "lifetime_ps": 22, "percent_of_heat": 2.1}, {"branch": 2, "at": "q = (0, 1/9, 1/9)", "equivalent_wavevectors": 4, "frequency_cm-1": 27, "speed_km_per_s": 3.5, "lifetime_ps": 14, "percent_of_heat": 1.8}, {"branch": 1, "at": "q = (1/5, 1/9, −1/9)", "equivalent_wavevectors": 4, "frequency_cm-1": 23, "speed_km_per_s": 2.8, "lifetime_ps": 19, "percent_of_heat": 1.6}, {"branch": 2, "at": "q = (0, 0, 1/9)", "equivalent_wavevectors": 2, "frequency_cm-1": 14, "speed_km_per_s": 2.2, "lifetime_ps": 58, "percent_of_heat": 1.6}, {"branch": 2, "at": "q = (0, 1/9, 0)", "equivalent_wavevectors": 2, "frequency_cm-1": 24, "speed_km_per_s": 3.4, "lifetime_ps": 20, "percent_of_heat": 1.6}], "heat_capacity_weighted_anharmonic_linewidth_percent_of_frequency": 3.3, "cubic_forces_at_classical_thermal_displacements_percent_of_harmonic": 14, "four_phonon_percent_of_heat_carrying_phonons_scattering": 18, "tunnelling_percent_of_conductivity": 12}, "structure": {"cell": {"a": 9.435, "b": 5.296, "c": 6.264, "beta": 117.88}, "sites": [["Ba", "4i", 0.2165, 0, 0.6753], ["Co", "2a", 0, 0, 0], ["B", "4i", 0.4236, 0, 0.23], ["O", "4i", 0.269, 0, 0.1992], ["O", "8j", 0.0024, 0.2739, 0.2449]], "relaxed_in": "r²SCAN+U (U = 2.3 eV on Co)", "starting_structure": "a calculated one from the Open Quantum Materials Database"}, "ground_state": {"method": "r²SCAN+U", "program": "dft", "energy_above_hull_meV_per_atom": 0, "magnetic_order": "antiferromagnetic"}, "notes_on_the_results": {"notes": ["Those differ slightly, which adds to the error of any difference between the runs, and can by itself fail a check.", "The direction of the lowest principal value lies 1° from the normal to a and b.", "The forces are those of the antiferromagnetic state that was calculated, at 0 K. Its spins or orbitals then have less symmetry than the crystal, so the fit averages the force constants over their domains, and misses the harmonic forces by 1.0%. Heat that the spins carry is left out, and so is their scattering of phonons. That scattering would lower the lattice's part, above all where the spins are disordered. In our test at 300 K, MnF₂, MnO and MnTe, and NiO and Fe₂O₃ with a U, came out at 0.7 to 1.4 times their measured conductivities, but Cr₂O₃ at 3.4 times.", "The conductivity would be 21% higher without four-phonon scattering, and 1% lower in the relaxation-time approximation.", "Our own correction for the longest sound waves, which phono3py's mesh samples poorly, gives 10% of the conductivity.", "The grains' walls are taken to scatter every phonon. The conductivity in grains includes 0.30 W/(m K) of tunnelling, which was calculated again with the walls' scattering added to the modes' widths. The values by axis within one grain include tunnelling.", "Tunnelling isn't calculated again for the mean values without four-phonon scattering and with one isotope of each element, but is held at 0.29 W/(m K).", "By the fitted force constants, the lowest optical mode at Γ is 66 cm⁻¹, with 59% of its kinetic energy on Ba and 37% on O (23% on O1 and 14% on O2); and the lowest mode of the waves that double the cell, at q = (0, 0, 1/2), is 46 cm⁻¹, moving the atoms mostly along b, with 72% of its kinetic energy on Ba and 23% on O (17% on O2). A mode can be low because its atoms are heavy, so these shares needn't show which atom is held most loosely.", "A separate calculation of its harmonic spectrum, by frozen waves, found no imaginary mode at its own wavevectors."]}, "run_times": {"this_property": ["Drawing of randomly displaced supercells: 2 s on 4 vCPUs (AMD EPYC).", "r²SCAN+U single point, 59 runs (spin-polarised): from 15 s (66 atoms, 4 k-points) to 8.7 min (88 atoms, 4 k-points) on 16 vCPUs, summing to 2.1 h.", "r²SCAN+U single point, 8 runs (spin-polarised): from 4.1 min (66 atoms, 4 k-points) to 29 min (88 atoms, 4 k-points) on 16 vCPUs, summing to 2.3 h.", "r²SCAN+U single point (110 atoms, 4 k-points, spin-polarised): 6.3 min on 32 vCPUs (Intel Xeon).", "PBEsol+U single point, 4 runs (22 atoms, spin-polarised): from 17 s (18 k-points, light settings) to 33 s (36 k-points) on 4 vCPUs (Intel Xeon), summing to 99 s.", "PBEsol+U single point (22 atoms, 144 k-points, spin-polarised): 23 s on 16 vCPUs (Intel Xeon).", "PBEsol+U search for the lowest filling of the orbitals, 2 runs (22 atoms, 12 k-points, spin-polarised, light settings): 28 s to 3.2 min each on 4 vCPUs (Intel Xeon).", "PBEsol+U relaxation (22 atoms, 36 k-points, spin-polarised, 8 steps): 26 s on 16 vCPUs (Intel Xeon).", "PBEsol+U single point with band energies, 2 runs (22 atoms, 144 k-points, spin-polarised): 24 s (bands at 146 k-points) and 26 s (bands at 14 k-points) on 16 vCPUs.", "PBEsol+U DFPT permittivity and Born charges with their ground state (22 atoms, 60 k-points, further k-points of its own for the field's response, spin-polarised): 62 s on 16 vCPUs (AMD EPYC).", "phono3py and FourPhonon, phonon Boltzmann transport with three-phonon scattering and randomly sampled four-phonon processes, after a fit of force constants to given forces (11 atoms, 810 three-phonon q-points): 8.7 min on 16 vCPUs (AMD EPYC).", "Together these used 77 vCPU-hours."]}}